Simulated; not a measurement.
{"formula": "BaIn2O4", "space_group": "P2_1/c", "property": "surface energy and band edges", "of": {"face": "(1 0 0)", "termination": "O, with BaIn at 0.71 Å beneath it as cut"}, "method": {"name": "r²SCAN on a slab, with HSE06 for the band edges that are marked so", "program": "dft", "known_error": "In our tests on ten faces, ionisation energies were on average 0.4 eV off in HSE06 and 0.8 in r²SCAN, and up to 1.1 and 1.7 too low (MgO), and seven faces' affinities 0.3 and 0.4 eV off on average, and up to 0.9 and 1.2; the surface energy is untested."}, "notes": ["The cut parts a slightly buckled plane of atoms, and a face that ends in the whole plane can have very different values.", "The cut breaks 23.6 Ba–O (2.83 to 3.25 Å) and 9.5 In–O (2.08 to 2.16 Å) bonds per nm², for the two new faces together.", "The slab is bare and stoichiometric. A learned potential (PET-OMat) chose its cut and starting positions, from which r²SCAN relaxed it, with its middle held. A reconstruction may have been missed.", "The remaining notes are on the crystal's structure and ground state.", "The gap of an oxide of Zn, Cd, In or tetravalent Sn in r²SCAN is often half the real one."], "caution": "Some of these results are doubtful; see the notes after them.", "values": {"surface_energy_J_per_m2": 1.27, "ionisation_energy_eV": 5.43, "electron_affinity_eV": 3.57, "ionisation_energy_hse06_eV": 6.08, "electron_affinity_hse06_eV": 3.37, "gap_at_face_eV": 1.86, "tensile_surface_stress_averaged_over_directions_N_per_m": 0.2, "outer_atoms_move_out_from_slab_middle_A": {"O": 0.16}}, "structure": {"cell": {"a": 10.424, "b": 5.847, "c": 14.478, "beta": 110.06}, "sites": [["Ba", "4e", 0.0799, 0.2438, 0.4384], ["Ba", "4e", 0.2461, 0.7436, 0.3092], ["In", "4e", 0.0821, 0.2433, 0.1864], ["In", "4e", 0.2729, 0.7496, 0.5701], ["In", "4e", 0.3784, 0.2457, 0.6929], ["In", "4e", 0.4445, 0.2462, 0.4462], ["O", "4e", 0.0089, 0.0175, 0.2677], ["O", "4e", 0.0914, 0.6948, 0.4463], ["O", "4e", 0.1881, 0.0419, 0.6149], ["O", "4e", 0.2155, 0.5069, 0.6543], ["O", "4e", 0.2833, 0.2025, 0.8168], ["O", "4e", 0.367, 0.5755, 0.9803], ["O", "4e", 0.419, 0.0523, 0.065], ["O", "4e", 0.4614, 0.5958, 0.1917]], "relaxed_in": "r²SCAN", "starting_structure": "a calculated one from the Materials Project", "slab": {"atoms": 168, "thickness_A": 29.4, "surface_cell": {"a": 5.85, "b": 14.48, "gamma": 90.0}}}, "ground_state": {"method": "r²SCAN", "program": "dft", "energy_above_hull_meV_per_atom": 20, "magnetic_order": "none"}, "notes_on_the_results": {"notes": ["The surface stress isn't converged with thickness: a thinner slab gives -0.1 N/m.", "The remaining notes are on the crystal's structure and ground state.", "The crystal lies 20 meV per atom above another structure of this formula, one from OQMD in space group P2_1/m."]}, "run_times": {"this_property": ["The learned potential PET-OMat, first guess at the structure, which DFT may not use (56 atoms): 9 s on 4 vCPUs (Intel Xeon).", "The learned potential PET-OMat, screening and relaxations of candidate slabs, 4 runs: from 94 s (at most 128 atoms, 1 face) to 11 min (at most 128 atoms, 8 faces) on 16 vCPUs, summing to 24 min.", "r²SCAN relaxation in a fixed cell, 6 runs (cell with vacuum): from 37 s (56 atoms, 6 k-points, 7 steps) to 4.1 min (168 atoms, 6 k-points, 8 steps) on 16 vCPUs (AMD EPYC), summing to 14 min.", "r²SCAN single point, 12 runs: from 19 s (56 atoms, 24 k-points) to 3.2 min (168 atoms, 4 k-points, cell with vacuum) on 16 vCPUs, summing to 13 min.", "r²SCAN single point with band energies, 5 runs: from 12 s (56 atoms, 12 k-points, bands at 1 k-point) to 4.9 min (168 atoms, 8 k-points, bands at 18 k-points, cell with vacuum) on 16 vCPUs (AMD EPYC), summing to 14 min.", "HSE06 single point with band energies (56 atoms, 12 k-points, bands at 2 k-points): 67 s on 32 vCPUs (AMD EPYC).", "HSE06 single point, 2 runs (112 atoms, cell with vacuum): 48 min (2 k-points) and 56 min (3 k-points) on 32 vCPUs.", "HSE06 single point (56 atoms, 6 k-points, cell with vacuum): 1.9 h on 16 vCPUs (AMD EPYC).", "Together these used 104 vCPU-hours.", "These runs were for 3 cuts of its faces together."]}}